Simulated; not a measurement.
{"defect": "interstitial Ga", "place": "0.4 Å into the amorphous In₃GaZn₂O₈ from interface 2, amorphous In₃GaZn₂O₈ over amorphous Al₂O₃", "stack": "amorphous Al₂O₃ on amorphous In₃GaZn₂O₈", "series": ["interstitial Ga in a stack of amorphous Al₂O₃ on amorphous In₃GaZn₂O₈, by its depth at interface 2, amorphous In₃GaZn₂O₈ over amorphous Al₂O₃"], "model": "The clean cell has 270 atoms and is 11.0 × 11.0 Å in the plane. It repeats 15 Å of amorphous In₃GaZn₂O₈ and 12 Å of amorphous Al₂O₃, with no vacuum. The periodic stack has 15 Å of amorphous In₃GaZn₂O₈ and 12 Å of amorphous Al₂O₃, with two abrupt interfaces and no hydrogen. Both glasses were melted and quenched together, with walls to keep their cations from mixing, on the learned potential NEP89, and then annealed on the learned potential PET-MAD, while a restraint kept the layers from polarising along the normal. This one was chosen from 8 that r²SCAN relaxed, by their energies, gaps, built-in fields and odd coordinations. It was quenched as InGaZnO₄, and In then replaced half of the Ga, evenly in depth and on the sites with more neighbours. r²SCAN aged it by keeping whichever of 882 local disturbances lowered it, and relaxed its atoms and its period at a fixed area. The glass rearranged on that replacement, with atoms moving by up to 2.1 Å, so a site may have other neighbours than in the InGaZnO₄ stack. It is one model of many possible local structures.", "method": "Plane-wave PAW DFT in our DFT code, with waves that fade out about a cutoff of 510 eV and end at 561, the one k-point (¼, ¼, ¼) and 0.01 eV of Gaussian smearing. The meta-GGA r²SCAN and the screened hybrid HSE06 each relaxed all the atoms, at a fixed lattice. The learned potential PET-MAD, which knows no charge, relaxed 132 starts near this site and proposed 32 forms. Rough neutral single points, and then the relaxed states' orbitals, suggested which charges could be stable with the Fermi level between about -0.4 and 3.9 eV on HSE06's scale below. No charge past ±4 was tried, nor past ±2 in a cell that differs from the clean one only by an O atom or an added H. r²SCAN relaxed the likeliest forms, and some that were built by rule, with the charge +3, +2, +1 or 0. In each charge that it held, it also relaxed any new form among the lowest two that another learned potential found from those forms and 32 or more distortions. That search had two rounds, whose starts and forms are counted together, repeats included. The second had more and other distortions, and handed up to twice as many forms to r²SCAN. HSE06 relaxed the lowest of them and further starts, with the charge +3, +2, +1 or 0. Each charge's lowest state was then solved again, in every functional, with a free spin and a search for lower electronic states. A charge counts only if it stays at the defect. Its periodic images are removed by this study's own solution of Komsa and Pasquarello's model, with a Gaussian charge and a fitted dipole between layers of calculated permittivity, lined up at the far atoms. As a check, HSE06 relaxed each state again in a cell of twice the area, without that search. A layer's band edges are calculated apart, in the same functional on a k-mesh, and lined up by the potential at its inner atoms. They are the bulk material's, and lack a thin layer's confinement, though a monolayer's are those of the lone sheet. A crystal's have r²SCAN's shift from spin–orbit coupling, which nothing else has, and a glass's lie in the tails of its bands. No energy has vibrations or temperature.", "known_errors": "Against 10 measured levels of dangling bonds at Si and SiC under SiO₂, HSE06 was 0.58 eV off on average (28% of the gap). That failed our check, as it did no better between like cases than predicting no change. On Si its +1/0 levels were on average 0.31 eV too low (28%), and its 0/−1 levels 0.13 eV too high (12%). On SiC those of a C adatom over a second-layer C, which may not be the measured centre, were 2.01 eV too high (62%). Against 46 measured levels of main-group defects in bulk crystals, placed in the middle of such stacks' channels, HSE06 gave a value for 43, and was 0.13 eV off on average (7% of the gap). That missed our marks, but beat predicting no change between like cases. Against 24 measured levels of transition metals placed likewise, HSE06 was 0.18 eV off on average (13% of the gap). That passed our check. Against 9 measured levels in insulators, which are less surely assigned, HSE06 gave a value for 7, and was 0.54 eV off on average (8% of the insulator's calculated gap), mostly too low. That missed our marks, but beat predicting no change between like cases. Against 36 measured valence offsets at insulators, HSE06 was 0.73 eV off on average (36% of their size), mostly too low. That missed our marks, but beat predicting no change between like cases. HSE06's isotropic hyperfine couplings were a median of 22% from 9 measured ones. That missed our marks, but beat predicting no change between like cases. A 4×4 k-mesh moved r²SCAN's formation energies of seven defects by up to 0.03 eV (about 1%) in a stack on Si that is 12 Å wide, and a Si vacancy's by 0.18 eV (about 5%) in one of 11 Å. The search for forms had one round unless the method says two, and it can miss a lower one, above all in a glass. After one round, a harder search put some charge over 0.1 eV lower in r²SCAN in 18 of 70 random defects, by 0.55 eV on average (19% of those formation energies) and up to 1.3. After two, a third round did so in 8 of 50 others, by 0.47 eV on average (23% of those formation energies) and up to 1.0. A state with fewer than two unpaired electrons had our DFT code's light search for lower electronic states, and its standard one lowered none of 180 such states. In 139 defects, VASP's r²SCAN levels on the same structures differed by 0.02 eV on average (0.8% of the first layer's HSE06 gap).", "notes": ["In charge +1 the atoms ended in different forms in HSE06 and r²SCAN, so part of their difference is one of structure.", "A cell of twice the area moves HSE06's energy of charge +1 by +0.19 eV, so the values aren't converged to better than that.", "In a cell of twice the area, charge +1 relaxed to other bonds, which is part of its change there.", "In HSE06's charge +3 the atoms that have moved or rebonded reach nearly or right across the cell, so that form may need its own periodic images. A cell of twice the area gave no check of it.", "A level within about 1 eV of an edge of amorphous In₃GaZn₂O₈ may be that of a carrier which the glass traps by itself, beside the defect.", "In charge +3 it lies 1.6 Å into the amorphous Al₂O₃ from interface 2, amorphous In₃GaZn₂O₈ over amorphous Al₂O₃.", "In charge +2 it lies 1.6 Å into the amorphous Al₂O₃ from interface 2, amorphous In₃GaZn₂O₈ over amorphous Al₂O₃.", "At a level outside the gap of amorphous In₃GaZn₂O₈, one of the two charges would in time give its carrier to those bands. It stays at the defect here, since this thin cell's gap is wider or its own atoms hold it."], "conventions": "Edges, levels and orbitals count from each functional's own valence edge of amorphous In₃GaZn₂O₈, where that layer comes nearest to the defect. A formation energy has the Fermi level there, and exchanges atoms with α-Ga. A solid element has its r²SCAN structure, a dense k-mesh, and no spin unless it's Cr, Mn, Fe, Co or Ni. A hybrid's energy for a metal is a doubtful zero, as the program often warned there of an unstable state, and its search lowered Co and Ni by 0.1 to 0.3 eV an atom. Atoms keep their numbers in the clean stack. The near atoms' places count from the defect's centre, with z across the layers. Each is at its periodic image nearest that, so a bond may cross the cell's edge. An IAO charge is an atom's charge in our DFT code's intrinsic atomic orbitals. A distortion includes any shift of whole layers against each other, which so small a cell can exaggerate.", "band_edges_eV": {"HSE06": {"amorphous In₃GaZn₂O₈": {"valence": 0.0, "conduction": 2.26}, "amorphous Al₂O₃": {"valence": -0.51, "conduction": 4.93}}, "HISS": {"amorphous In₃GaZn₂O₈": {"valence": 0.0, "conduction": 3.19}, "amorphous Al₂O₃": {"valence": -0.6, "conduction": 5.9}}, "TASK": {"amorphous In₃GaZn₂O₈": {"valence": 0.0, "conduction": 2.07}, "amorphous Al₂O₃": {"valence": -0.64, "conduction": 5.48}}, "r²SCAN": {"amorphous In₃GaZn₂O₈": {"valence": 0.0, "conduction": 1.18}, "amorphous Al₂O₃": {"valence": -0.52, "conduction": 3.86}}}, "lowest held charges as the Fermi level rises through the gap of amorphous In₃GaZn₂O₈": {"HSE06": ["+3"], "HISS": ["+3"], "TASK": ["+3"], "r²SCAN": ["+3"]}, "charge_transition_levels": [{"charges": "+3/+2", "eV": {"TASK": 2.4, "r²SCAN": 2.29}, "against amorphous In₃GaZn₂O₈": {"over the conduction edge": ["HSE06", "HISS", "TASK", "r²SCAN"]}, "in_HSE06": {"both_charges_can_be_the_lowest": false, "mass_weighted_distortion_angstrom_root_u": 10.3, "note": "The two charges differ in their bonds, so the distortion and any relaxation energy include that rebonding, which may have a barrier.", "from the edges of amorphous In₃GaZn₂O₈, eV": {"under_conduction": -0.94}, "from the edges of amorphous Al₂O₃, eV": {"over_valence": 3.71, "under_conduction": 1.73}, "at the fixed atoms of charge +2": {"vertical_level_eV": 0.94, "relaxation_energy_eV": 2.27}}}, {"charges": "+3/+1", "eV": {"HSE06": 2.89, "HISS": 3.43, "TASK": 2.2, "r²SCAN": 2.03}, "against amorphous In₃GaZn₂O₈": {"over the conduction edge": ["HSE06", "HISS", "TASK", "r²SCAN"]}, "in_HSE06": {"both_charges_can_be_the_lowest": true, "mass_weighted_distortion_angstrom_root_u": 36.9, "note": "The two charges differ in their bonds, so the distortion and any relaxation energy include that rebonding, which may have a barrier.", "from the edges of amorphous In₃GaZn₂O₈, eV": {"over_valence": 2.89, "under_conduction": -0.63}, "from the edges of amorphous Al₂O₃, eV": {"over_valence": 3.4, "under_conduction": 2.04}}}, {"charges": "+2/+1", "eV": {"HSE06": 2.58, "HISS": 3.0, "TASK": 1.99, "r²SCAN": 1.76}, "against amorphous In₃GaZn₂O₈": {"over the conduction edge": ["HSE06", "r²SCAN"], "in the gap": ["HISS", "TASK"]}, "in_HSE06": {"both_charges_can_be_the_lowest": false, "mass_weighted_distortion_angstrom_root_u": 35.4, "note": "The two charges differ in their bonds, so the distortion and any relaxation energy include that rebonding, which may have a barrier.", "from the edges of amorphous In₃GaZn₂O₈, eV": {"over_valence": 2.58, "under_conduction": -0.32}, "from the edges of amorphous Al₂O₃, eV": {"over_valence": 3.09, "under_conduction": 2.35}, "at the fixed atoms of charge +1": {"vertical_level_eV": 0.35, "relaxation_energy_eV": 2.22}, "eV in a cell of twice the area": 2.63}}], "U = E(q+1) + E(q−1) − 2E(q), in eV, by q": {"+2": {"TASK": -0.41, "r²SCAN": -0.54}}, "charge_states": [{"charge": "+3", "formation_energy_eV": {"HSE06": -7.53, "HISS": -9.25, "r²SCAN": -5.08}, "in_HSE06": {"net_spin_moment_mu_B": 0, "atoms": [{"atom": "Ga271", "bonds_angstrom": {"O69": 1.835, "O118": 1.855, "O123": 1.857, "O209": 1.938}, "bond_angles_degrees": [92.6, 92.7, 101.8, 118.9, 120.2, 132.1], "iao_charge": 1.13}, {"atom": "In9", "bonds_angstrom": {"O128": 2.014, "O93": 2.03, "O89": 2.119, "O92": 2.172, "O97": 2.319}, "iao_charge": 1.23, "iao_charge_in_the_clean_stack": 1.19}, {"atom": "O96", "bonds_angstrom": {"Al143": 1.769, "In19": 2.074, "Ga5": 2.075}, "bond_angles_degrees": [116.9, 117.9, 125.1], "iao_charge": -0.84, "iao_charge_in_the_clean_stack": -0.83}, {"atom": "In28", "bonds_angstrom": {"O114": 2.028, "O76": 2.042, "O77": 2.069, "O214": 2.07}, "bond_angles_degrees": [86.1, 91.3, 96.8, 113.2, 123.4, 148.6], "iao_charge": 1.27, "iao_charge_in_the_clean_stack": 1.25}, {"atom": "O94", "bonds_angstrom": {"Al148": 1.81, "Al155": 1.837, "Zn49": 2.015}, "bond_angles_degrees": [93.8, 131.8, 134.1], "iao_charge": -1.02, "iao_charge_in_the_clean_stack": -0.95}, {"atom": "Zn48", "bonds_angstrom": {"O121": 1.896, "O247": 1.946, "O76": 1.996, "O67": 2.165}, "bond_angles_degrees": [80.4, 91.3, 107.7, 111.7, 121.6, 125.4], "iao_charge": 1.52, "iao_charge_in_the_clean_stack": 1.52}, {"atom": "O93", "bonds_angstrom": {"Al170": 1.853, "In9": 2.03, "In26": 2.093}, "bond_angles_degrees": [99.5, 106.3, 143.6], "iao_charge": -0.87, "iao_charge_in_the_clean_stack": -0.98}, {"atom": "O118", "bonds_angstrom": {"Al191": 1.763, "Ga271": 1.855, "In27": 2.274}, "bond_angles_degrees": [95.4, 112.9, 139.2], "iao_charge": -0.82, "iao_charge_in_the_clean_stack": -0.87}], "new_bonds_angstrom": {"In27–O120": 2.48, "In27–O252": 2.41, "Zn48–O67": 2.17, "O69–Ga271": 1.84, "O93–Al170": 1.85, "O118–Ga271": 1.86, "O123–Ga271": 1.86, "O134–Al171": 2.09, "Al170–O222": 2.12, "O209–Ga271": 1.94}, "broken_bonds_angstrom": {"In9–O96": 2.81, "In28–O94": 3.29, "Zn48–O93": 3.29, "O118–Al143": 3.07, "O134–Al179": 2.47, "Al165–O222": 2.91}, "largest_move_of_a_host_atom_angstrom": {"within 5 Å": 1.01, "beyond": 0.64}, "included_correction_for_periodic_images_eV": 0.47, "near_atoms_angstrom": {"Ga5": [0.45, 0.59], "O257": [-1.27, 0.39, 0.93], "O96": [0.64, -1.62, 0.52], "O89": [1.66, -0.07, -1.0], "O118": [-1.44, -0.52, -1.77], "O135": [0.45, 2.33, 0.13], "Al143": [0.88, -2.4, -1.05], "O121": [1.54, 0.81, 2.21], "In27": [-2.54, -1.23, 0.1], "Al160": [1.6, 1.01, -2.41], "Zn58": [-1.05, 0.32, 2.93], "O73": [0.05, 1.69, -2.63], "In32": [-1.54, 2.7, 0.74], "Ga271": [-2.45, 1.02, -1.98], "In9": [3.32, -1.07, -0.13], "In19": [0.28, -2.62, 2.3], "Al191": [-1.17, -3.29], "O69": [-3.72, 0.46, -0.79], "O209": [-2.16, 2.85, -1.42], "O256": [-1.06, 2.47, 2.76], "O92": [2.57, -2.92, -0.98], "Zn48": [3.36, 1.02, 2.69], "O128": [4.03, -2.25, 1.33], "O93": [4.84, 0.28, -0.16], "O123": [-2.94, 1.54, -3.7], "O97": [4.27, -1.32, -2.23], "In26": [-4.78, 1.28, 1.05], "O114": [2.42, 4.61, -0.09], "O76": [4.49, 2.45, 1.88], "Al170": [-5.21, -0.36, -1.62], "Al148": [-4.06, 3.86, -1.0], "O247": [4.43, -0.29, 3.65], "Al155": [-4.35, -3.84, -1.34], "In28": [4.19], "O67": [3.45, 2.4, 4.36], "O214": [5.16, 3.45, -0.81], "Zn49": [-3.71, 5.11, 1.48], "O77": [3.73, -5.21, 2.08], "O94": [-4.14, -5.42, -0.43]}}, "higher_forms_without_the_electronic_search": {"r²SCAN": [{"eV_higher": 0.24, "net_spin_moment_mu_B": 0, "new_bonds_angstrom": {"Zn48–O67": 2.14, "O69–Ga271": 1.85, "O73–Ga271": 2.01, "O93–Al170": 1.84, "O123–Ga271": 1.85, "O134–Al171": 2.14, "Al166–O236": 2.02, "O209–Ga271": 1.9}, "broken_bonds_angstrom": {"In26–O69": 2.63, "Zn48–O93": 3.39, "Al150–O236": 3.04, "Al165–O222": 2.56}}]}}, {"charge": "+2", "formation_energy_eV": {"HSE06": -4.33, "HISS": -5.4, "r²SCAN": -2.79}, "in_HSE06": {"net_spin_moment_mu_B": 1, "atoms": [{"atom": "Ga271", "bonds_angstrom": {"O69": 1.873, "O123": 1.892, "O209": 2.001}, "bond_angles_degrees": [92.8, 101.6, 119.1], "iao_charge": 0.83}, {"atom": "Zn48", "bonds_angstrom": {"O121": 1.9, "O247": 1.956, "O76": 1.999, "O67": 2.158}, "bond_angles_degrees": [81.9, 91.2, 104.3, 115.1, 120.9, 123.2], "iao_charge": 1.52, "iao_charge_in_the_clean_stack": 1.52}, {"atom": "O93", "bonds_angstrom": {"Al170": 1.86, "In9": 2.078, "In26": 2.084}, "bond_angles_degrees": [99.6, 108.9, 146.4], "iao_charge": -0.86, "iao_charge_in_the_clean_stack": -0.98}, {"atom": "Al165", "bonds_angstrom": {"O212": 1.764, "O244": 1.808, "O97": 1.815, "O251": 1.838}, "bond_angles_degrees": [84.1, 100.8, 107.4, 115.7, 119.6, 125.3], "iao_charge": 1.38, "iao_charge_in_the_clean_stack": 1.35}, {"atom": "O222", "bonds_angstrom": {"Al177": 1.706, "Al162": 1.757}, "bond_angles_degrees": [130.7], "iao_charge": -0.92, "iao_charge_in_the_clean_stack": -0.91}], "new_bonds_angstrom": {"Zn48–O67": 2.16, "O69–Ga271": 1.87, "O93–Al170": 1.86, "O123–Ga271": 1.89, "O134–Al171": 2.15, "O209–Ga271": 2.0}, "broken_bonds_angstrom": {"Zn48–O93": 3.28, "Al165–O222": 2.63}, "largest_move_of_a_host_atom_angstrom": {"within 5 Å": 1.05, "beyond": 0.36}, "hirshfeld_spins": {"Ga271": 0.4, "O69": 0.08, "Al191": 0.08, "O123": 0.07}, "hyperfine_couplings_MHz": [{"atom": "Ga271", "isotope": "Ga-69", "isotropic": 3977.5, "principal_values": [3898.3, 3905.7, 4128.4]}, {"atom": "O69", "isotope": "O-17", "isotropic": -78.3, "principal_values": [-107.0, -64.4, -63.5]}, {"atom": "O118", "isotope": "O-17", "isotropic": -72.3, "principal_values": [-92.1, -62.6, -62.4]}, {"atom": "O123", "isotope": "O-17", "isotropic": -57.8, "principal_values": [-84.2, -44.8, -44.6]}], "localised_orbitals": [{"eV": 1.54, "spin": "up", "filling": 1.0, "share_on_the_near_atoms": 0.87, "largest_shares": {"Ga271": 0.38, "O69": 0.09, "O118": 0.08, "O73": 0.08}}, {"eV": 3.71, "spin": "down", "filling": 0.0, "share_on_the_near_atoms": 0.49, "largest_shares": {"Ga271": 0.22, "O69": 0.05, "O118": 0.04, "O123": 0.04}}], "included_correction_for_periodic_images_eV": 0.2, "near_atoms_angstrom": {"Ga5": [0.72, 0.59, 0.63], "O257": [-1.15, 0.49, 0.99], "O96": [0.96, -1.51, 0.67], "O89": [1.65, 0.05, -0.99], "O118": [-1.0, -1.38, -1.29], "Al143": [0.63, -2.21, -1.03], "O135": [0.48, 2.48, 0.17], "In27": [-2.41, -1.09, 0.26], "O121": [1.58, 0.97, 2.28], "Al160": [1.54, 1.09, -2.41], "O73": [-0.04, 1.74, -2.57], "Zn58": [-0.94, 0.42, 3.0], "In32": [-1.54, 2.74, 0.74], "Ga271": [-2.47, 1.06, -2.05], "In9": [3.22, -1.14, -0.1], "Al191": [-0.93, -1.26, -3.1], "In19": [0.37, -2.57, 2.33], "O69": [-3.68, 0.38, -0.8], "O256": [-1.06, 2.53, 2.77], "O209": [-2.25, 2.94, -1.42], "O244": [2.1, 0.13, -3.81], "Zn48": [3.43, 1.13, 2.66], "O93": [4.86, 0.13, -0.12], "O97": [4.21, -1.4, -2.18], "In26": [-4.85, 1.32, 1.01], "O123": [-3.11, 1.61, -3.75], "Al165": [3.67, -0.78, -3.8], "Al170": [-5.19, -0.61, -1.54], "Al177": [4.18, 2.77, -2.23], "O76": [4.52, 2.61, 1.86], "O251": [3.07, -2.5, -4.04], "O247": [4.46, -0.24, 3.59], "O222": [4.89, 1.33, -2.8], "O67": [3.51, 2.43, 4.39], "Al162": [-5.02, 1.04, -4.15], "O212": [4.72, -0.04, -5.01]}}, "change of HSE06's formation energy in a cell of twice the area, eV": 0.13, "higher_forms_without_the_electronic_search": {"r²SCAN": [{"eV_higher": 0.39, "net_spin_moment_mu_B": 1, "new_bonds_angstrom": {"O69–Ga271": 1.92, "O123–Ga271": 1.9, "O134–Al171": 2.2, "Al170–O222": 2.26, "O209–Ga271": 1.98}, "broken_bonds_angstrom": {"O97–Al187": 2.47, "Al165–O222": 2.81}}, {"eV_higher": 0.87, "net_spin_moment_mu_B": 1, "new_bonds_angstrom": {"O69–Ga271": 2.0, "O71–Al191": 1.86, "O118–Al173": 1.97, "O123–Ga271": 1.91, "O134–Al171": 2.09, "O209–Ga271": 2.03}, "broken_bonds_angstrom": {"O118–Al191": 2.97, "O124–Al152": 2.8, "O134–Al179": 2.39, "Al150–O236": 2.58}}]}}, {"charge": "+1", "formation_energy_eV": {"HSE06": -1.75, "HISS": -2.39, "r²SCAN": -1.03}, "in_HSE06": {"net_spin_moment_mu_B": 0, "atoms": [{"atom": "Ga271", "bonds_angstrom": {"O96": 1.973, "O257": 1.987, "O118": 2.011, "O89": 2.02, "Ga5": 2.385}, "iao_charge": 0.74}, {"atom": "Ga5", "bonds_angstrom": {"O121": 1.765, "O135": 1.844, "O256": 2.071, "Ga271": 2.385}, "bond_angles_degrees": [84.2, 98.2, 107.8, 107.9, 122.5, 125.4], "iao_charge": 0.67, "iao_charge_in_the_clean_stack": 1.07}, {"atom": "O89", "bonds_angstrom": {"Al160": 1.762, "Ga271": 2.02, "Al143": 2.123, "In9": 2.153}, "bond_angles_degrees": [80.5, 84.6, 101.6, 103.9, 130.6, 141.3], "iao_charge": -0.84, "iao_charge_in_the_clean_stack": -0.82}, {"atom": "O96", "bonds_angstrom": {"Al143": 1.858, "Ga271": 1.973, "In19": 2.078, "In9": 2.428}, "bond_angles_degrees": [83.2, 88.6, 96.2, 124.4, 126.0, 126.5], "iao_charge": -0.83, "iao_charge_in_the_clean_stack": -0.83}, {"atom": "O257", "bonds_angstrom": {"Zn58": 1.967, "Ga271": 1.987, "In27": 2.085}, "bond_angles_degrees": [99.4, 100.6, 114.6], "iao_charge": -0.93, "iao_charge_in_the_clean_stack": -0.9}, {"atom": "Zn46", "bonds_angstrom": {"O114": 2.022, "O65": 2.059, "O92": 2.163, "O128": 2.211, "O77": 2.218}, "iao_charge": 1.54, "iao_charge_in_the_clean_stack": 1.54}, {"atom": "O136", "bonds_angstrom": {"Al185": 1.744, "Al143": 1.804, "Zn55": 1.936}, "bond_angles_degrees": [108.3, 123.5, 123.5], "iao_charge": -1.02, "iao_charge_in_the_clean_stack": -1.05}], "new_bonds_angstrom": {"Ga5–O256": 2.07, "Ga5–Ga271": 2.38, "Ga15–O203": 2.15, "In27–O252": 2.4, "Zn46–O77": 2.22, "Zn46–O128": 2.21, "O89–Ga271": 2.02, "O96–Ga271": 1.97, "O118–Ga271": 2.01, "O257–Ga271": 1.99}, "broken_bonds_angstrom": {"Ga5–O89": 3.58, "Ga5–O96": 3.58, "Ga5–O257": 2.84, "Zn46–O136": 3.02}, "largest_move_of_a_host_atom_angstrom": {"within 5 Å": 1.43}, "localised_orbitals": [{"eV": 0.82, "spin": "both", "filling": 1.0, "share_on_the_near_atoms": 0.81, "largest_shares": {"Ga5": 0.23, "Ga271": 0.18, "O257": 0.14, "O135": 0.09}}], "included_correction_for_periodic_images_eV": 0.02, "near_atoms_angstrom": {"Ga271": [0.0, 0.0, 0.0], "O96": [0.81, -1.7, 0.59], "O257": [-1.72, 0.35, 0.92], "O118": [-1.03, -1.17, -1.27], "O89": [1.49, -0.38, -1.32], "Ga5": [0.68, 1.78, 1.43], "Al143": [0.66, -2.33, -1.15], "O73": [-0.16, 1.69, -2.08], "Al160": [1.43, 1.06, -2.34], "Zn58": [-1.17, 0.18, 2.8], "In27": [-2.84, -1.25, 0.19], "In9": [3.07, -1.16, -0.09], "In32": [-1.76, 2.88, 0.61], "O135": [0.44, 3.37, 0.52], "Al191": [-0.93, -1.2, -3.09], "In19": [0.27, -2.72, 2.32], "O256": [-0.97, 2.4, 2.51], "O121": [1.79, 1.54, 2.78], "O92": [2.39, -3.0, -1.03], "O136": [-0.01, -3.99, -0.95], "Zn55": [-1.46, -4.41, 0.27], "O128": [3.84, -2.62, 1.22], "Zn46": [2.5, -4.3, 0.69], "O65": [0.94, -4.66, 1.99], "Al185": [0.32, -4.89, -2.41], "O114": [2.69, 4.94, -0.27], "O77": [3.84, -5.24, 2.19]}}, "change of HSE06's formation energy in a cell of twice the area, eV": 0.19, "higher_forms_without_the_electronic_search": {"r²SCAN": [{"eV_higher": 0.04, "net_spin_moment_mu_B": 0, "new_bonds_angstrom": {"Ga5–O256": 2.08, "Ga5–Ga271": 2.38, "Ga15–O203": 2.15, "In27–O252": 2.4, "Zn46–O77": 2.22, "Zn46–O128": 2.2, "O89–Ga271": 2.02, "O96–Ga271": 1.98, "O118–Ga271": 2.02, "O257–Ga271": 2.0}, "broken_bonds_angstrom": {"Ga5–O89": 3.58, "Ga5–O96": 3.57, "Ga5–O257": 2.85, "Zn46–O136": 3.02}}, {"eV_higher": 0.59, "net_spin_moment_mu_B": 0, "new_bonds_angstrom": {"O69–Ga271": 2.25, "O71–Al191": 1.87, "O118–Al173": 1.95, "O123–Ga271": 2.05, "O134–Al171": 2.12}, "broken_bonds_angstrom": {"O118–Al191": 3.0, "O124–Al152": 2.77}}]}}], "charges_tried_and_not_held": {"HSE06": {"0": "an electron lay in the stack's own empty states, wholly or in part"}, "r²SCAN": {"0": "an electron lay in the stack's own empty states, wholly or in part"}}, "agreement_of_the_functionals": {"formation_energies_of_one_sign": "3 of 3"}, "run_times": ["r²SCAN relaxation in our DFT code (270 atoms): 64 s on 16 vCPUs (AMD EPYC).", "search of the defect's forms with the learned potential PET-MAD, 2 runs (271 atoms): 621 to 937 s each on 16 vCPUs (AMD EPYC).", "r²SCAN single point with a search for lower states in our DFT code (270 atoms): 129 s on 16 vCPUs (AMD EPYC).", "r²SCAN rough single points on the proposed forms in our DFT code, 8 runs (271 atoms): 146 to 193 s each on 16 vCPUs (AMD EPYC 9755, Intel Xeon 6975P-C).", "r²SCAN relaxation in our DFT code, 19 runs (270 to 271 atoms): 14 to 36 s each on one H100.", "relaxations with a learned potential, and not DFT, 6 runs (271 atoms): 13 to 24 s each on one shared H100.", "r²SCAN single point with a search for lower states in our DFT code, 3 runs (271 atoms): 16 to 26 s each on one H100.", "HSE06 relaxation in our DFT code, 2 runs (270 to 540 atoms): 25 to 32 s each on one H200.", "HSE06 single point with a search for lower states in our DFT code (270 atoms): 598 s on 32 vCPUs (AMD EPYC).", "HSE06 relaxation in our DFT code, 8 runs (271 to 541 atoms): 20 to 118 s each on one H100.", "HSE06 single point with a search for lower states in our DFT code, 5 runs (271 atoms): 38 to 73 s each on one H100.", "HISS single point with a search for lower states in our DFT code, 3 runs (271 atoms): 53 to 64 s each on one H100.", "HISS single point with a search for lower states in our DFT code (270 atoms): 909 s on 32 vCPUs (Intel Xeon).", "TASK single point with a search for lower states in our DFT code, 3 runs (271 atoms): 13 to 15 s each on one H100.", "TASK single point with a search for lower states in our DFT code (270 atoms): 136 s on 16 vCPUs (AMD EPYC)."]}